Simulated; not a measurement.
{"defect": "N in place of O", "place": "2.5 Å into the amorphous InGa₃Zn₂O₈ from interface 1, amorphous InGa₃Zn₂O₈ under amorphous Al₂O₃", "stack": "amorphous Al₂O₃ on amorphous InGa₃Zn₂O₈", "series": ["N on the O site in a stack of amorphous Al₂O₃ on amorphous InGa₃Zn₂O₈, by its depth at interface 1, amorphous InGa₃Zn₂O₈ under amorphous Al₂O₃"], "model": "The clean cell has 270 atoms and is 11.0 × 11.0 Å in the plane. It repeats 14 Å of amorphous InGa₃Zn₂O₈ and 11 Å of amorphous Al₂O₃, with no vacuum. The periodic stack has 14 Å of amorphous InGa₃Zn₂O₈ and 11 Å of amorphous Al₂O₃, with two abrupt interfaces and no hydrogen. Both glasses were melted and quenched together, with walls to keep their cations from mixing, on the learned potential NEP89, and then annealed on the learned potential PET-MAD, while a restraint kept the layers from polarising along the normal. This one was chosen from 8 that r²SCAN relaxed, by their energies, gaps, built-in fields and odd coordinations. It was quenched as InGaZnO₄, and Ga then replaced half of the In, evenly in depth and on the sites with fewer neighbours. r²SCAN aged it by keeping whichever of 1022 local disturbances lowered it, and relaxed its atoms and its period at a fixed area. The glass rearranged on that replacement, with atoms moving by up to 2.2 Å, so a site may have other neighbours than in the InGaZnO₄ stack. It is one model of many possible local structures.", "method": "Plane-wave PAW DFT in our DFT code, with waves that fade out about a cutoff of 510 eV and end at 561, the one k-point (¼, ¼, ¼) and 0.01 eV of Gaussian smearing. The meta-GGA r²SCAN and the screened hybrid HSE06 each relaxed all the atoms, at a fixed lattice. The learned potential PET-MAD, which knows no charge, relaxed 50 starts near this site and proposed 13 forms. Rough neutral single points, and then the relaxed states' orbitals, suggested which charges could be stable with the Fermi level between about 0.0 and 3.1 eV on HSE06's scale below. No charge past ±4 was tried, nor past ±2 in a cell that differs from the clean one only by an O atom or an added H. This case is an exception, as its search went on to +5. r²SCAN relaxed the likeliest forms, and some that were built by rule, with the charge +5, +4, +3, +2, +1, 0 or −1. In each charge that it held, it also relaxed any new form among the lowest two that another learned potential found from those forms and 32 or more distortions. That search had two rounds, whose starts and forms are counted together, repeats included. The second had more and other distortions, and handed up to twice as many forms to r²SCAN. In the end, in the model of the images, one Gaussian and its dipole were replaced, unless that gave a lower energy, by three Gaussian charges of either sign, at the defect's centre and 4 Å above and below it, which add up to its own and are fitted to the far atoms' potential. The forms were then ranked again. HSE06 relaxed the lowest of them and further starts, with the charge +5, +4, +3, +2, +1, 0 or −1. Each charge's lowest state was then solved again, in every functional, with a free spin and a search for lower electronic states. A charge counts only if it stays at the defect. Its periodic images are removed by this study's own solution of Komsa and Pasquarello's model, with a Gaussian charge and a fitted dipole between layers of calculated permittivity, lined up at the far atoms. As a check, HSE06 relaxed each state again in a cell of twice the area, without that search. A layer's band edges are calculated apart, in the same functional on a k-mesh, and lined up by the potential at its inner atoms. They are the bulk material's, and lack a thin layer's confinement, though a monolayer's are those of the lone sheet. A crystal's have r²SCAN's shift from spin–orbit coupling, which nothing else has, and a glass's lie in the tails of its bands. No energy has vibrations or temperature.", "known_errors": "Against 10 measured levels of dangling bonds at Si and SiC under SiO₂, HSE06 was 0.58 eV off on average (28% of the gap). That failed our check, as it did no better between like cases than predicting no change. On Si its +1/0 levels were on average 0.31 eV too low (28%), and its 0/−1 levels 0.13 eV too high (12%). On SiC those of a C adatom over a second-layer C, which may not be the measured centre, were 2.01 eV too high (62%). Against 46 measured levels of main-group defects in bulk crystals, placed in the middle of such stacks' channels, HSE06 gave a value for 43, and was 0.13 eV off on average (7% of the gap). That missed our marks, but beat predicting no change between like cases. Against 24 measured levels of transition metals placed likewise, HSE06 was 0.18 eV off on average (13% of the gap). That passed our check. Against 9 measured levels in insulators, which are less surely assigned, HSE06 gave a value for 7, and was 0.54 eV off on average (8% of the insulator's calculated gap), mostly too low. That missed our marks, but beat predicting no change between like cases. Against 36 measured valence offsets at insulators, HSE06 was 0.73 eV off on average (36% of their size), mostly too low. That missed our marks, but beat predicting no change between like cases. HSE06's isotropic hyperfine couplings were a median of 22% from 9 measured ones. That missed our marks, but beat predicting no change between like cases. A 4×4 k-mesh moved r²SCAN's formation energies of seven defects by up to 0.03 eV (about 1%) in a stack on Si that is 12 Å wide, and a Si vacancy's by 0.18 eV (about 5%) in one of 11 Å. The search for forms had one round unless the method says two, and it can miss a lower one, above all in a glass. After one round, a harder search put some charge over 0.1 eV lower in r²SCAN in 18 of 70 random defects, by 0.55 eV on average (19% of those formation energies) and up to 1.3. After two, a third round did so in 8 of 50 others, by 0.47 eV on average (23% of those formation energies) and up to 1.0. A state with fewer than two unpaired electrons had our DFT code's light search for lower electronic states, and its standard one lowered none of 180 such states. In 139 defects, VASP's r²SCAN levels on the same structures differed by 0.02 eV on average (0.8% of the first layer's HSE06 gap).", "notes": ["In r²SCAN charge +4 lies 0.28 eV lower, by its relaxation alone, once the defect has moved to a site nearby, which isn't counted here.", "In HSE06 these atoms have left their sites in the clean stack, by up to 3.9 Å: in charge +5, Ga18, Zn44, O74, O83 and O204; in charge +4, Zn44, O74, O83 and O204; in charge +3, Ga18, Zn44 and O83; in charge +2, Zn44 and O83; in charge +1, O83. The energies and levels of such a charge include that rearrangement.", "In charge +4 the atoms ended in different forms in HSE06 and r²SCAN, so part of their difference is one of structure.", "In HSE06's charge +5, +4 and +3 the atoms that have moved or rebonded reach nearly or right across the cell, so that form may need its own periodic images. ", "In HSE06 the far atoms' potential fits the model of charge +5, +4 and +3 poorly, so its correction is less sure.", "A level within about 1 eV of an edge of amorphous InGa₃Zn₂O₈ may be that of a carrier which the glass traps by itself, beside the defect.", "In HSE06 the valence band of amorphous Al₂O₃ reaches into the gap of amorphous InGa₃Zn₂O₈, to 0.25 eV, so a level or a Fermi level under that lies in that band.", "In the cell of twice the area, the stack rearranged far from the defect in charge +1, so that gives no check."], "conventions": "Edges, levels and orbitals count from each functional's own valence edge of amorphous InGa₃Zn₂O₈, where that layer comes nearest to the defect. A formation energy has the Fermi level there, and exchanges atoms with N₂ molecules and O₂ molecules. Atoms keep their numbers in the clean stack. The near atoms' places count from the defect's centre, with z across the layers. Each is at its periodic image nearest that, so a bond may cross the cell's edge. An IAO charge is an atom's charge in our DFT code's intrinsic atomic orbitals. A distortion includes any shift of whole layers against each other, which so small a cell can exaggerate.", "the_site_in_the_clean_stack_in_HSE06": {"atoms": [{"atom": "O253", "bonds_angstrom": ["Ga 1.852", "Ga 1.888", "Zn 2.117", "Zn 2.271"], "bond_angles_degrees": [79.0, 90.5, 96.0, 125.3, 126.2, 126.5], "iao_charge": -0.94}]}, "band_edges_eV": {"HSE06": {"amorphous InGa₃Zn₂O₈": {"valence": 0.0, "conduction": 2.86}, "amorphous Al₂O₃": {"valence": 0.25, "conduction": 5.68}}, "HISS": {"amorphous InGa₃Zn₂O₈": {"valence": 0.0, "conduction": 3.81}, "amorphous Al₂O₃": {"valence": 0.19, "conduction": 6.69}}, "TASK": {"amorphous InGa₃Zn₂O₈": {"valence": 0.0, "conduction": 2.71}, "amorphous Al₂O₃": {"valence": 0.14, "conduction": 6.26}}, "r²SCAN": {"amorphous InGa₃Zn₂O₈": {"valence": 0.0, "conduction": 1.71}, "amorphous Al₂O₃": {"valence": 0.18, "conduction": 4.55}}}, "lowest held charges as the Fermi level rises through the gap of amorphous InGa₃Zn₂O₈": {"HSE06": ["+5", "+2", "−1"], "HISS": ["+5", "+2", "−1"], "TASK": ["+5", "+3", "−1"], "r²SCAN": ["+5", "+2", "−1"]}, "charge_transition_levels": [{"charges": "+5/+4", "eV": {"HSE06": 2.23, "HISS": 2.5, "TASK": 1.87, "r²SCAN": 1.26}, "against amorphous InGa₃Zn₂O₈": {"in the gap": ["HSE06", "HISS", "TASK", "r²SCAN"]}, "in_HSE06": {"both_charges_can_be_the_lowest": false, "note": "The two charges differ in their bonds, so the distortion and any relaxation energy include that rebonding, which may have a barrier.", "from the edges of amorphous InGa₃Zn₂O₈, eV": {"over_valence": 2.23, "under_conduction": 0.63}, "from the edges of amorphous Al₂O₃, eV": {"over_valence": 1.98, "under_conduction": 3.46}, "at the fixed atoms of charge +4": {"vertical_level_eV": 0.33, "relaxation_energy_eV": 1.9}}}, {"charges": "+5/+2", "eV": {"HSE06": 1.79, "HISS": 2.3, "TASK": 0.85, "r²SCAN": 0.83}, "against amorphous InGa₃Zn₂O₈": {"in the gap": ["HSE06", "HISS", "TASK", "r²SCAN"]}, "in_HSE06": {"both_charges_can_be_the_lowest": true, "note": "The two charges differ in their bonds, so the distortion and any relaxation energy include that rebonding, which may have a barrier.", "from the edges of amorphous InGa₃Zn₂O₈, eV": {"over_valence": 1.79, "under_conduction": 1.07}, "from the edges of amorphous Al₂O₃, eV": {"over_valence": 1.54, "under_conduction": 3.89}}}, {"charges": "+4/+3", "eV": {"HSE06": 1.49, "HISS": 2.26, "TASK": -0.42, "r²SCAN": 0.44}, "against amorphous InGa₃Zn₂O₈": {"in the gap": ["HSE06", "HISS", "r²SCAN"], "under the valence edge": ["TASK"]}, "in_HSE06": {"both_charges_can_be_the_lowest": false, "note": "The two charges differ in their bonds, so the distortion and any relaxation energy include that rebonding, which may have a barrier.", "from the edges of amorphous InGa₃Zn₂O₈, eV": {"over_valence": 1.49, "under_conduction": 1.37}, "from the edges of amorphous Al₂O₃, eV": {"over_valence": 1.24, "under_conduction": 4.2}, "at the fixed atoms of charge +3": {"vertical_level_eV": -0.28, "relaxation_energy_eV": 1.77}}}, {"charges": "+3/+2", "eV": {"HSE06": 1.66, "HISS": 2.15, "TASK": 1.11, "r²SCAN": 0.79}, "against amorphous InGa₃Zn₂O₈": {"in the gap": ["HSE06", "HISS", "TASK", "r²SCAN"]}, "in_HSE06": {"both_charges_can_be_the_lowest": false, "note": "The two charges differ in their bonds, so the distortion and any relaxation energy include that rebonding, which may have a barrier.", "from the edges of amorphous InGa₃Zn₂O₈, eV": {"over_valence": 1.66, "under_conduction": 1.21}, "from the edges of amorphous Al₂O₃, eV": {"over_valence": 1.41, "under_conduction": 4.03}, "at the fixed atoms of charge +2": {"vertical_level_eV": 0.03, "relaxation_energy_eV": 1.63}}}, {"charges": "+2/+1", "eV": {"HSE06": 2.18, "HISS": 2.67, "TASK": 1.29, "r²SCAN": 1.29}, "against amorphous InGa₃Zn₂O₈": {"in the gap": ["HSE06", "HISS", "TASK", "r²SCAN"]}, "in_HSE06": {"both_charges_can_be_the_lowest": false, "note": "The two charges differ in their bonds, so the distortion and any relaxation energy include that rebonding, which may have a barrier.", "from the edges of amorphous InGa₃Zn₂O₈, eV": {"over_valence": 2.18, "under_conduction": 0.68}, "from the edges of amorphous Al₂O₃, eV": {"over_valence": 1.93, "under_conduction": 3.51}, "at the fixed atoms of charge +1": {"vertical_level_eV": 0.44, "relaxation_energy_eV": 1.74}}}, {"charges": "+2/−1", "eV": {"HSE06": 1.93, "HISS": 2.43, "TASK": 0.92, "r²SCAN": 0.98}, "against amorphous InGa₃Zn₂O₈": {"in the gap": ["HSE06", "HISS", "TASK", "r²SCAN"]}, "in_HSE06": {"both_charges_can_be_the_lowest": true, "mass_weighted_distortion_angstrom_root_u": 24.1, "note": "The two charges differ in their bonds, so the distortion and any relaxation energy include that rebonding, which may have a barrier.", "from the edges of amorphous InGa₃Zn₂O₈, eV": {"over_valence": 1.93, "under_conduction": 0.93}, "from the edges of amorphous Al₂O₃, eV": {"over_valence": 1.68, "under_conduction": 3.76}, "eV in a cell of twice the area": 1.92}}, {"charges": "+1/0", "eV": {"HSE06": 1.89, "HISS": 2.27, "TASK": 0.59, "r²SCAN": 0.77}, "against amorphous InGa₃Zn₂O₈": {"in the gap": ["HSE06", "HISS", "TASK", "r²SCAN"]}, "in_HSE06": {"both_charges_can_be_the_lowest": false, "note": "The two charges differ in their bonds, so the distortion and any relaxation energy include that rebonding, which may have a barrier.", "from the edges of amorphous InGa₃Zn₂O₈, eV": {"over_valence": 1.89, "under_conduction": 0.97}, "from the edges of amorphous Al₂O₃, eV": {"over_valence": 1.64, "under_conduction": 3.8}}}, {"charges": "0/−1", "eV": {"HSE06": 1.72, "HISS": 2.36, "TASK": 0.88, "r²SCAN": 0.86}, "against amorphous InGa₃Zn₂O₈": {"in the gap": ["HSE06", "HISS", "TASK", "r²SCAN"]}, "in_HSE06": {"both_charges_can_be_the_lowest": false, "note": "The two charges differ in their bonds, so the distortion and any relaxation energy include that rebonding, which may have a barrier.", "from the edges of amorphous InGa₃Zn₂O₈, eV": {"over_valence": 1.72, "under_conduction": 1.14}, "from the edges of amorphous Al₂O₃, eV": {"over_valence": 1.47, "under_conduction": 3.97}, "at the fixed atoms of charge 0": {"vertical_level_eV": 3.26, "relaxation_energy_eV": 1.54}, "at the fixed atoms of charge −1": {"vertical_level_eV": 0.51, "relaxation_energy_eV": 1.2}, "eV in a cell of twice the area": 1.75}}], "U = E(q+1) + E(q−1) − 2E(q), in eV, by q": {"+4": {"HSE06": -0.74, "HISS": -0.23, "TASK": -2.29, "r²SCAN": -0.82}, "+3": {"HSE06": 0.17, "HISS": -0.12, "TASK": 1.54, "r²SCAN": 0.35}, "+2": {"HSE06": 0.52, "HISS": 0.52, "TASK": 0.18, "r²SCAN": 0.5}, "+1": {"HSE06": -0.29, "HISS": -0.4, "TASK": -0.7, "r²SCAN": -0.52}, "0": {"HSE06": -0.17, "HISS": 0.1, "TASK": 0.29, "r²SCAN": 0.09}}, "charge_states": [{"charge": "+5", "in_HSE06": {"net_spin_moment_mu_B": 0, "atoms": [{"atom": "N271", "bonds_angstrom": {"O83": 1.213, "O204": 1.244, "Zn53": 2.305}, "bond_angles_degrees": [114.7, 115.3, 129.7], "iao_charge": 0.27}, {"atom": "Ga6", "bonds_angstrom": {"O75": 1.766, "O224": 1.841, "O85": 1.87, "O266": 1.886}, "bond_angles_degrees": [90.9, 91.1, 98.3, 107.7, 129.2, 145.8], "iao_charge": 1.07, "iao_charge_in_the_clean_stack": 1.05}, {"atom": "O258", "bonds_angstrom": {"Ga18": 1.976, "Zn41": 2.005, "Zn50": 2.092, "In23": 2.116}, "bond_angles_degrees": [90.4, 92.7, 98.9, 120.4, 127.6, 128.8], "iao_charge": -0.99, "iao_charge_in_the_clean_stack": -1.04}, {"atom": "Ga8", "bonds_angstrom": {"O117": 1.843, "O74": 1.896, "O61": 1.953, "O130": 2.033, "O204": 2.04}, "iao_charge": 1.1, "iao_charge_in_the_clean_stack": 1.05}, {"atom": "O83", "bonds_angstrom": {"N271": 1.213, "Zn47": 2.266}, "bond_angles_degrees": [117.4], "iao_charge": -0.38, "iao_charge_in_the_clean_stack": -0.96}, {"atom": "In31", "bonds_angstrom": {"O70": 2.067, "O130": 2.091, "O112": 2.123, "O206": 2.268, "O106": 2.409}, "iao_charge": 1.29, "iao_charge_in_the_clean_stack": 1.26}, {"atom": "O117", "bonds_angstrom": {"Ga8": 1.843, "Ga25": 1.947, "Ga7": 2.017}, "bond_angles_degrees": [99.4, 110.6, 118.3], "iao_charge": -0.77, "iao_charge_in_the_clean_stack": -0.8}, {"atom": "Ga35", "bonds_angstrom": {"O109": 1.785, "O231": 1.824, "O126": 1.91, "O91": 1.961}, "bond_angles_degrees": [84.9, 88.6, 100.6, 112.2, 120.1, 138.4], "iao_charge": 1.05, "iao_charge_in_the_clean_stack": 1.03}], "new_bonds_angstrom": {"Ga7–O117": 2.02, "Ga8–O61": 1.95, "Ga8–O74": 1.9, "Ga8–O130": 2.03, "Ga18–O258": 1.98, "Ga18–O266": 2.27, "Ga39–O72": 2.18, "Zn44–O259": 2.24, "Zn44–O264": 2.01, "Zn44–O268": 1.94, "Zn47–O83": 2.27, "Zn53–N271": 2.31, "Zn60–O95": 2.09, "O83–N271": 1.21, "O97–Al187": 1.95, "O134–Al182": 2.16, "O139–Al141": 2.19, "Al147–O233": 1.79, "Al150–O236": 1.96, "Al168–O250": 1.88, "O204–N271": 1.24}, "broken_bonds_angstrom": {"Ga6–O258": 3.14, "Ga8–O83": 3.9, "In31–O117": 2.79, "Ga35–O256": 2.62, "In40–O130": 3.49, "Zn44–O74": 2.99, "Zn44–O83": 4.12, "Zn47–O240": 3.15, "O61–Al184": 3.5, "O82–Al171": 2.79, "O83–Al168": 5.66, "Al147–O259": 3.06, "Al149–O204": 3.4, "Al172–O204": 3.08, "Al176–O221": 2.32, "Al180–O268": 3.34, "Al187–O249": 2.54}, "largest_move_of_a_host_atom_angstrom": {"within 5 Å": 3.97, "beyond": 0.86}, "localised_orbitals": [{"eV": 3.67, "spin": "both", "filling": 0.0, "share_on_the_near_atoms": 0.8, "largest_shares": {"N271": 0.37, "O83": 0.18, "O204": 0.16}}], "included_correction_for_periodic_images_eV": 2.26, "near_atoms_angstrom": {"N271": [0.76, 0.23, 0.27], "O204": [0.26, 0.32, 1.4], "Zn53": [-0.18, -1.38, -1.08], "O83": [1.74, 0.92, 0.08], "Ga8": [-1.35, -0.92, 1.6], "O74": [-0.4, -2.25, 0.63], "O218": [-1.97, -0.74, -1.47], "O130": [-2.24, 0.89, 1.33], "O78": [-0.6, 2.3, -1.45], "O129": [1.07, -0.83, -2.46], "Ga30": [-1.68, 0.94, -2.26], "O193": [3.25, -1.25, 0.8], "O61": [-0.61, -1.12, 3.39], "Ga18": [1.14, 3.05, -1.61], "Zn47": [2.17, 2.56, 1.58], "O117": [-3.09, -1.53, 1.58], "O246": [1.24, 3.59, 0.25], "O85": [2.57, 2.02, -2.09], "Zn44": [2.37, -2.87, 1.58], "In31": [-4.01, 0.73, 0.22], "O206": [-3.34, 1.52, -1.8], "O70": [-4.94, -0.73, -0.91], "Ga7": [-3.4, -3.52, 1.49], "O258": [0.96, 3.64, -3.49], "Ga25": [-3.97, -1.14, 3.27], "In23": [0.05, 2.37, -4.92], "O112": [-4.77, 2.62, 0.82], "Ga6": [3.87, 3.33, -2.35], "O266": [2.75, 4.65, -1.6], "O106": [-5.19, 0.21, 2.26], "O75": [5.3, 2.32, -2.12], "Zn41": [0.39, 5.46, -2.88], "Zn50": [2.49, 4.19, -4.8], "O126": [0.53, -1.16, -6.92], "O224": [4.17, 4.4, -3.83], "O91": [0.62, -3.73, -6.44], "O231": [3.09, -2.91, -6.93], "Ga35": [1.5, -2.57, -7.76], "O109": [0.86, -2.46, -9.42]}}, "higher_forms_without_the_electronic_search": {"r²SCAN": [{"eV_higher": 0.76, "net_spin_moment_mu_B": 0, "new_bonds_angstrom": {"Ga7–O117": 2.0, "Ga8–O130": 1.84, "Ga8–O218": 1.97, "Ga18–O258": 1.99, "Ga18–O266": 2.07, "In31–O75": 2.34, "Zn44–O259": 2.1, "Zn44–O264": 2.06, "Zn53–N271": 2.29, "Zn60–O95": 2.12, "O83–N271": 1.2, "O97–Al187": 1.96, "O134–Al182": 2.21, "Al147–O233": 1.82, "Al150–O236": 1.98, "Al168–O250": 1.92, "O204–N271": 1.3}, "broken_bonds_angstrom": {"Ga6–O258": 3.19, "Ga8–O83": 3.75, "In31–O117": 3.34, "In40–O130": 3.04, "Zn44–O83": 3.58, "O61–Al184": 3.31, "O82–Al171": 2.86, "O83–Al168": 5.25, "Al147–O259": 2.91, "Al149–O204": 3.42, "Al172–O204": 3.11, "Al187–O249": 2.54}}, {"eV_higher": 0.89, "net_spin_moment_mu_B": 0, "new_bonds_angstrom": {"Ga7–O117": 2.02, "Ga8–O130": 1.88, "Ga8–O218": 2.0, "Ga18–O258": 2.04, "Ga18–O266": 2.06, "In31–O75": 2.25, "Zn44–O259": 1.96, "Zn44–O264": 1.99, "Zn44–O268": 2.15, "Zn46–O136": 2.3, "Zn60–O95": 2.11, "O83–N271": 1.2, "O97–Al187": 1.98, "Al147–O233": 1.78, "Al150–O236": 2.01, "Al168–O250": 1.85, "O193–N271": 1.35}, "broken_bonds_angstrom": {"Ga6–O258": 3.09, "Ga8–O83": 3.41, "In31–O117": 3.4, "Ga35–O256": 2.47, "Zn44–O83": 3.4, "Zn44–O193": 3.12, "O83–Al168": 4.57, "Al147–O259": 2.96, "Al187–O249": 2.45}}]}}, {"charge": "+4", "formation_energy_eV": {"HSE06": -2.55, "HISS": -4.63, "r²SCAN": 1.32}, "in_HSE06": {"net_spin_moment_mu_B": 1, "atoms": [{"atom": "N271", "bonds_angstrom": {"O204": 1.292, "O83": 1.346, "Zn53": 2.118}, "bond_angles_degrees": [108.5, 118.0, 132.9], "iao_charge": -0.01}, {"atom": "Ga6", "bonds_angstrom": {"O75": 1.795, "O266": 1.854, "O224": 1.854, "O85": 1.861}, "bond_angles_degrees": [92.7, 97.6, 99.1, 101.4, 133.9, 139.7], "iao_charge": 1.07, "iao_charge_in_the_clean_stack": 1.05}, {"atom": "O258", "bonds_angstrom": {"Zn50": 1.904, "Zn41": 1.924, "In23": 2.006}, "bond_angles_degrees": [102.4, 106.8, 132.0], "iao_charge": -1.11, "iao_charge_in_the_clean_stack": -1.04}, {"atom": "Ga8", "bonds_angstrom": {"O117": 1.851, "O74": 1.89, "O204": 1.932, "O61": 1.974, "O130": 2.072}, "iao_charge": 1.1, "iao_charge_in_the_clean_stack": 1.05}, {"atom": "O83", "bonds_angstrom": {"N271": 1.346, "Ga18": 1.876, "Zn47": 2.235}, "bond_angles_degrees": [89.8, 107.2, 121.3], "iao_charge": -0.54, "iao_charge_in_the_clean_stack": -0.96}, {"atom": "In31", "bonds_angstrom": {"O70": 2.072, "O130": 2.08, "O112": 2.135, "O206": 2.292, "O106": 2.371}, "iao_charge": 1.29, "iao_charge_in_the_clean_stack": 1.26}, {"atom": "O117", "bonds_angstrom": {"Ga8": 1.851, "Ga25": 1.931, "Ga7": 2.023}, "bond_angles_degrees": [99.9, 110.2, 117.0], "iao_charge": -0.76, "iao_charge_in_the_clean_stack": -0.8}, {"atom": "Ga35", "bonds_angstrom": {"O109": 1.792, "O231": 1.825, "O126": 1.889, "O91": 1.97}, "bond_angles_degrees": [85.1, 88.1, 99.7, 112.2, 120.9, 138.9], "iao_charge": 1.05, "iao_charge_in_the_clean_stack": 1.03}], "new_bonds_angstrom": {"Ga7–O117": 2.02, "Ga8–O61": 1.97, "Ga8–O74": 1.89, "Ga8–O130": 2.07, "Ga18–O83": 1.88, "Ga39–O72": 2.17, "Zn44–O259": 2.28, "Zn44–O264": 2.02, "Zn44–O268": 1.93, "Zn47–O83": 2.24, "Zn53–N271": 2.12, "Zn60–O95": 2.14, "O73–Al151": 1.91, "O83–N271": 1.35, "O97–Al187": 1.98, "O134–Al182": 2.15, "O139–Al141": 2.11, "Al147–O233": 1.74, "Al150–O236": 1.97, "Al168–O250": 1.87, "O204–N271": 1.29}, "broken_bonds_angstrom": {"Ga6–O258": 2.98, "Ga8–O83": 3.87, "In31–O117": 2.78, "Ga35–O256": 2.56, "In40–O130": 3.55, "Zn44–O74": 3.01, "Zn44–O83": 4.16, "Zn47–O240": 2.93, "O61–Al184": 3.45, "O82–Al171": 2.75, "O83–Al168": 5.67, "Al147–O259": 3.03, "Al149–O204": 3.44, "Al151–O233": 2.72, "Al172–O204": 2.98, "Al180–O268": 3.41, "Al187–O249": 2.42}, "largest_move_of_a_host_atom_angstrom": {"within 5 Å": 3.95, "beyond": 0.86}, "hirshfeld_spins": {"N271": 0.56, "O204": 0.25, "O83": 0.11}, "hyperfine_couplings_MHz": [{"atom": "N271", "isotope": "N-14", "isotropic": 44.2, "principal_values": [4.6, 5.8, 122.1]}, {"atom": "O204", "isotope": "O-17", "isotropic": -27.8, "principal_values": [-116.7, 15.4, 17.9]}, {"atom": "Ga18", "isotope": "Ga-69", "isotropic": 80.3, "principal_values": [74.9, 75.3, 90.6]}, {"atom": "O83", "isotope": "O-17", "isotropic": -16.5, "principal_values": [-54.3, 1.0, 3.9]}], "localised_orbitals": [{"eV": 1.2, "spin": "up", "filling": 1.0, "share_on_the_near_atoms": 0.98, "largest_shares": {"N271": 0.47, "O204": 0.28, "O83": 0.15}}, {"eV": 4.74, "spin": "down", "filling": 0.0, "share_on_the_near_atoms": 0.61, "largest_shares": {"N271": 0.3, "O204": 0.12, "O83": 0.06}}], "included_correction_for_periodic_images_eV": 1.52, "near_atoms_angstrom": {"N271": [0.67, 0.16, 0.32], "O204": [0.27, 0.16, 1.55], "Zn53": [-0.14, -1.28, -0.99], "O83": [1.69, 1.04, 0.21], "Ga8": [-1.32, -0.93, 1.64], "O74": [-0.45, -2.28, 0.65], "O218": [-1.98, -0.72, -1.48], "O78": [-0.67, 2.29, -1.36], "O130": [-2.25, 0.9, 1.34], "O129": [1.04, -0.79, -2.48], "Ga18": [1.11, 2.42, -0.92], "Ga30": [-1.75, 0.96, -2.24], "O193": [3.26, -1.23, 0.79], "O61": [-0.64, -1.15, 3.48], "Zn47": [2.12, 2.53, 1.81], "O117": [-3.08, -1.51, 1.6], "O85": [2.39, 2.05, -2.14], "O246": [1.29, 3.64, 0.46], "Zn44": [2.37, -2.84, 1.56], "In31": [-4.01, 0.73, 0.25], "O206": [-3.41, 1.56, -1.8], "O70": [-4.95, -0.7, -0.92], "Ga7": [-3.38, -3.51, 1.49], "Ga25": [-3.95, -1.14, 3.28], "O258": [1.07, 3.65, -3.84], "In23": [0.06, 2.36, -5.0], "O112": [-4.81, 2.63, 0.81], "Ga6": [3.68, 3.36, -2.43], "O106": [-5.19, 0.22, 2.25], "O266": [2.79, 4.77, -1.61], "Zn41": [0.51, 5.22, -2.89], "O75": [5.15, 2.36, -2.21], "Zn50": [2.52, 4.16, -4.95], "O126": [0.5, -1.22, -7.04], "O224": [4.16, 4.4, -3.89], "O91": [0.63, -3.77, -6.48], "O231": [3.08, -2.92, -6.97], "Ga35": [1.49, -2.62, -7.83], "O109": [0.86, -2.53, -9.5]}}, "higher_forms_without_the_electronic_search": {"HSE06": [{"eV_higher": 0.16, "net_spin_moment_mu_B": 1, "new_bonds_angstrom": {"Ga7–O117": 2.01, "Ga8–O130": 1.88, "Ga8–O218": 2.05, "Ga8–N271": 2.29, "Ga18–O258": 2.06, "Ga18–O266": 2.07, "In31–O75": 2.27, "Zn44–O259": 2.1, "Zn44–O264": 2.06, "Zn46–O136": 2.27, "Zn60–O95": 2.14, "O83–N271": 1.14, "O97–Al187": 1.98, "Al147–O233": 1.78, "Al150–O236": 2.0, "Al168–O250": 1.86}, "broken_bonds_angstrom": {"Ga6–O258": 3.1, "Ga8–O83": 3.05, "In31–O117": 3.44, "Zn44–O83": 3.38, "Zn46–O77": 2.49, "O82–Al171": 2.51, "O83–Al168": 4.87, "Al147–O259": 3.06, "Al187–O249": 2.45}}, {"eV_higher": 0.3, "net_spin_moment_mu_B": 1, "new_bonds_angstrom": {"Ga7–O117": 2.0, "Ga8–O130": 1.87, "Ga8–O218": 2.03, "Ga18–O258": 2.07, "Ga18–O266": 2.06, "In31–O75": 2.26, "Zn44–O259": 2.11, "Zn44–O264": 2.05, "Zn46–O136": 2.27, "Zn60–O95": 2.14, "O83–N271": 1.13, "O97–Al187": 1.98, "Al147–O233": 1.79, "Al150–O236": 2.0, "Al168–O250": 1.86}, "broken_bonds_angstrom": {"Ga6–O258": 3.09, "Ga8–O83": 3.2, "In31–O117": 3.47, "Zn44–O83": 2.79, "Zn46–O77": 2.49, "O82–Al171": 2.52, "O83–Al168": 4.02, "Al147–O259": 3.05, "Al187–O249": 2.45}}, {"eV_higher": 0.34, "net_spin_moment_mu_B": 1, "new_bonds_angstrom": {"Ga7–O117": 2.04, "Ga8–O61": 1.94, "Ga8–O74": 1.91, "Ga8–O130": 2.02, "Ga13–O83": 2.14, "Ga18–O258": 1.96, "Ga39–O72": 2.16, "Zn44–O259": 2.2, "Zn44–O264": 2.03, "Zn44–O268": 1.96, "Zn47–O83": 2.08, "Zn47–O204": 2.24, "Zn53–N271": 2.07, "Zn60–O95": 2.05, "O83–N271": 1.32, "O97–Al187": 1.95, "O134–Al182": 2.15, "O139–Al141": 2.22, "Al147–O233": 1.79, "Al150–O236": 1.96, "Al168–O250": 1.88, "O204–N271": 1.32}, "broken_bonds_angstrom": {"Ga6–O258": 3.26, "Ga8–O83": 3.94, "In31–O117": 2.74, "Ga35–O256": 2.54, "In40–O130": 3.43, "Zn44–O74": 2.92, "Zn44–O83": 4.28, "Zn47–O226": 3.15, "Zn47–O240": 3.28, "O61–Al184": 3.5, "O82–Al171": 2.77, "O83–Al168": 5.99, "Al147–O259": 3.03, "Al149–O204": 3.64, "Al172–O204": 3.36, "Al176–O221": 2.36, "Al180–O268": 3.22, "Al187–O249": 2.55}}], "r²SCAN": [{"eV_higher": 0.08, "net_spin_moment_mu_B": 1, "new_bonds_angstrom": {"Ga7–O117": 2.02, "Ga8–O130": 1.89, "Ga8–O218": 2.07, "Ga18–O258": 2.05, "Ga18–O266": 2.08, "In31–O75": 2.29, "Zn44–O259": 2.09, "Zn44–O264": 2.05, "Zn60–O95": 2.12, "O83–N271": 1.14, "O97–Al187": 1.99, "Al147–O233": 1.79, "Al150–O236": 2.02, "Al168–O250": 1.86}, "broken_bonds_angstrom": {"Ga6–O258": 3.1, "Ga8–O83": 3.1, "In31–O117": 3.4, "Zn44–O83": 3.0, "O82–Al171": 2.51, "O83–Al168": 4.29, "Al147–O259": 3.06, "Al187–O249": 2.44}}, {"eV_higher": 0.33, "net_spin_moment_mu_B": 1, "new_bonds_angstrom": {"Ga7–O117": 2.04, "Ga8–O61": 1.98, "Ga8–O74": 1.89, "Ga8–O130": 2.06, "Ga12–O81": 2.24, "Ga18–O83": 1.89, "Ga39–O72": 2.17, "Zn44–O259": 2.24, "Zn44–O264": 2.04, "Zn44–O268": 1.93, "Zn47–O83": 2.21, "Zn53–N271": 2.1, "Zn60–O95": 2.09, "O83–N271": 1.36, "O97–Al187": 1.95, "O134–Al182": 2.15, "O139–Al141": 2.2, "Al147–O233": 1.79, "Al150–O236": 1.97, "Al168–O250": 1.89, "O204–N271": 1.3}, "broken_bonds_angstrom": {"Ga6–O258": 2.97, "Ga8–O83": 3.89, "In31–O117": 2.7, "Ga35–O256": 2.56, "In40–O130": 3.51, "Zn44–O74": 2.93, "Zn44–O83": 4.16, "Zn47–O240": 2.93, "O61–Al184": 3.42, "O82–Al171": 2.77, "O83–Al168": 5.68, "Al147–O259": 3.05, "Al149–O204": 3.48, "Al172–O204": 2.98, "Al180–O268": 3.37, "Al187–O249": 2.54}}]}}, {"charge": "+3", "formation_energy_eV": {"HSE06": -1.07, "HISS": -2.37, "r²SCAN": 1.76}, "in_HSE06": {"net_spin_moment_mu_B": 2, "atoms": [{"atom": "N271", "bonds_angstrom": {"O83": 1.212, "Ga8": 2.018, "Zn53": 2.198}, "bond_angles_degrees": [91.8, 119.0, 129.1], "iao_charge": -0.22}, {"atom": "O83", "bonds_angstrom": {"N271": 1.212}, "iao_charge": -0.23, "iao_charge_in_the_clean_stack": -0.96}, {"atom": "Ga6", "bonds_angstrom": {"O75": 1.797, "O224": 1.843, "O266": 1.876, "O85": 1.896}, "bond_angles_degrees": [89.5, 94.5, 99.5, 104.3, 129.9, 145.8], "iao_charge": 1.08, "iao_charge_in_the_clean_stack": 1.05}, {"atom": "O258", "bonds_angstrom": {"Zn50": 2.025, "Zn41": 2.049, "Ga18": 2.092, "In23": 2.1}, "bond_angles_degrees": [86.8, 96.3, 98.0, 123.1, 124.5, 128.1], "iao_charge": -1.01, "iao_charge_in_the_clean_stack": -1.04}, {"atom": "Ga8", "bonds_angstrom": {"O117": 1.825, "O204": 1.834, "O130": 1.904, "N271": 2.018, "O218": 2.25}, "iao_charge": 1.02, "iao_charge_in_the_clean_stack": 1.05}, {"atom": "In31", "bonds_angstrom": {"O112": 2.026, "O70": 2.096, "O130": 2.097, "O206": 2.326, "O75": 2.334, "O106": 2.489}, "iao_charge": 1.25, "iao_charge_in_the_clean_stack": 1.26}, {"atom": "O117", "bonds_angstrom": {"Ga8": 1.825, "Ga25": 2.03, "Ga7": 2.05}, "bond_angles_degrees": [96.5, 115.0, 142.1], "iao_charge": -0.77, "iao_charge_in_the_clean_stack": -0.8}, {"atom": "In38", "bonds_angstrom": {"O241": 2.036, "O104": 2.141, "O224": 2.179, "O110": 2.184, "O132": 2.202}, "iao_charge": 1.26, "iao_charge_in_the_clean_stack": 1.24}], "new_bonds_angstrom": {"Ga7–O117": 2.05, "Ga8–O130": 1.9, "Ga8–O218": 2.25, "Ga8–N271": 2.02, "Ga18–O258": 2.09, "Ga18–O266": 2.06, "In31–O75": 2.33, "Zn44–O259": 2.15, "Zn44–O264": 2.06, "Zn46–O136": 2.3, "Zn53–N271": 2.2, "Zn60–O95": 2.17, "O83–N271": 1.21, "O97–Al187": 1.98, "Al147–O233": 1.79, "Al150–O236": 2.01, "Al168–O250": 1.86}, "broken_bonds_angstrom": {"Ga6–O258": 3.11, "Ga8–O83": 2.81, "In31–O117": 3.37, "In38–O266": 2.66, "Zn44–O83": 2.91, "O82–Al171": 2.48, "O83–Al168": 4.12, "Al147–O259": 3.06, "Al187–O249": 2.45}, "largest_move_of_a_host_atom_angstrom": {"within 5 Å": 2.46, "beyond": 0.94}, "hirshfeld_spins": {"N271": 0.91, "O83": 0.72}, "hyperfine_couplings_MHz": [{"atom": "Ga8", "isotope": "Ga-69", "isotropic": 252.1, "principal_values": [234.5, 238.3, 283.6]}, {"atom": "O83", "isotope": "O-17", "isotropic": -35.4, "principal_values": [-81.8, -57.4, 32.9]}, {"atom": "N271", "isotope": "N-14", "isotropic": 24.5, "principal_values": [-3.4, 31.6, 45.2]}, {"atom": "Zn53", "isotope": "Zn-67", "isotropic": 8.4, "principal_values": [5.4, 6.5, 13.2]}], "localised_orbitals": [{"eV": 0.19, "spin": "up", "filling": 1.0, "share_on_the_near_atoms": 0.94, "largest_shares": {"N271": 0.4, "O83": 0.32, "Ga8": 0.06}}, {"eV": 0.53, "spin": "up", "filling": 1.0, "share_on_the_near_atoms": 0.95, "largest_shares": {"N271": 0.46, "O83": 0.31}}, {"eV": 3.59, "spin": "down", "filling": 0.0, "share_on_the_near_atoms": 0.93, "largest_shares": {"N271": 0.32, "O83": 0.32, "Ga8": 0.12}}, {"eV": 4.21, "spin": "down", "filling": 0.0, "share_on_the_near_atoms": 0.56, "largest_shares": {"N271": 0.24, "O83": 0.14}}], "included_correction_for_periodic_images_eV": 0.79, "near_atoms_angstrom": {"N271": [0.17, -0.06, 0.41], "O83": [1.02, 0.11, 1.27], "Zn53": [-0.1, -1.76, -0.95], "Ga8": [-1.77, -0.09, 0.94], "O218": [-1.86, -0.75, -1.2], "O78": [-0.58, 2.21, -1.49], "O129": [1.05, -1.04, -2.42], "Ga30": [-1.63, 0.86, -2.22], "O204": [-1.3, 0.73, 2.52], "O74": [0.65, -2.88, 0.37], "O130": [-2.57, 1.61, 0.62], "O246": [1.29, 3.03, 0.49], "Ga18": [1.17, 2.87, -1.42], "O193": [3.27, -1.07, 0.66], "O117": [-2.98, -1.35, 1.46], "O85": [2.55, 1.71, -1.86], "Zn44": [2.14, -2.56, 1.59], "O206": [-3.34, 1.43, -2.12], "In31": [-4.5, 1.21, -0.11], "O104": [3.25, -3.12, -1.75], "Ga7": [-3.3, -3.38, 1.47], "O258": [1.03, 3.43, -3.43], "O70": [-4.97, -0.66, -0.94], "Ga25": [-3.93, -0.97, 3.22], "O266": [2.65, 4.3, -1.31], "Ga6": [3.83, 3.08, -2.11], "In23": [0.05, 2.26, -4.87], "O106": [-5.19, 0.32, 2.11], "Zn41": [0.37, 5.25, -2.76], "O112": [-5.13, 2.9, 0.81], "O75": [5.34, 2.12, -1.92], "O132": [2.06, -4.79, -3.63], "Zn50": [2.51, 4.09, -4.64], "O224": [4.16, 4.14, -3.58], "In38": [4.04, -4.88, -2.68], "O110": [4.81, -3.49, -4.17], "O241": [-5.39, -5.34, -1.47]}}, "higher_forms_without_the_electronic_search": {"r²SCAN": [{"eV_higher": 0.22, "net_spin_moment_mu_B": 2, "new_bonds_angstrom": {"Ga7–O117": 2.05, "Ga8–O130": 1.89, "Ga8–O218": 2.09, "Ga8–N271": 2.35, "Ga18–N271": 2.03, "In31–O75": 2.36, "Zn44–O259": 2.14, "Zn44–O264": 2.04, "Zn60–O95": 2.21, "O83–N271": 1.23, "O97–Al187": 1.98, "Al147–O233": 1.79, "Al150–O236": 2.02, "Al168–O250": 1.87}, "broken_bonds_angstrom": {"Ga6–O258": 2.81, "Ga8–O83": 2.94, "In31–O117": 3.45, "Zn44–O83": 2.74, "O83–Al168": 3.93, "Al147–O259": 3.05, "Al187–O249": 2.44}}, {"eV_higher": 0.32, "net_spin_moment_mu_B": 0, "new_bonds_angstrom": {"Ga7–O117": 2.04, "Ga8–O130": 1.91, "Ga8–O218": 2.15, "Ga8–N271": 2.19, "Ga18–N271": 2.02, "In31–O75": 2.43, "Zn44–O259": 2.1, "Zn44–O264": 2.06, "Zn60–O95": 2.21, "O83–N271": 1.21, "O97–Al187": 1.98, "Al147–O233": 1.79, "Al150–O236": 2.02, "Al168–O250": 1.87}, "broken_bonds_angstrom": {"Ga6–O258": 2.83, "Ga8–O83": 2.92, "In31–O117": 3.4, "Zn44–O83": 2.75, "O83–Al168": 3.99, "Al147–O259": 3.06, "Al187–O249": 2.45}}, {"eV_higher": 0.5, "net_spin_moment_mu_B": 0, "new_bonds_angstrom": {"Ga7–O117": 2.08, "Ga8–O130": 1.93, "Ga8–N271": 2.0, "Ga18–O258": 2.04, "Ga18–O266": 2.09, "In31–O75": 2.37, "Zn44–O259": 2.12, "Zn44–O264": 2.05, "Zn53–N271": 2.06, "Zn60–O95": 2.15, "O83–N271": 1.21, "O97–Al187": 1.98, "Al147–O233": 1.79, "Al150–O236": 2.03, "Al168–O250": 1.87}, "broken_bonds_angstrom": {"Ga6–O258": 3.14, "Ga8–O83": 2.78, "In31–O117": 3.27, "Zn44–O83": 3.33, "O83–Al168": 4.64, "Al147–O259": 3.06, "Al187–O249": 2.45}}]}}, {"charge": "+2", "formation_energy_eV": {"HSE06": 0.59, "HISS": -0.22, "r²SCAN": 2.55}, "in_HSE06": {"net_spin_moment_mu_B": 1, "atoms": [{"atom": "N271", "bonds_angstrom": {"O83": 1.302, "Ga18": 1.936, "Ga8": 2.035, "Zn53": 2.321}, "bond_angles_degrees": [82.8, 108.5, 108.9, 112.7, 119.7, 122.9], "iao_charge": -0.4}, {"atom": "O83", "bonds_angstrom": {"N271": 1.302}, "iao_charge": -0.41, "iao_charge_in_the_clean_stack": -0.96}, {"atom": "Ga6", "bonds_angstrom": {"O266": 1.844, "O75": 1.847, "O224": 1.881, "O85": 1.898}, "bond_angles_degrees": [92.5, 95.6, 97.2, 104.7, 135.1, 139.7], "iao_charge": 1.07, "iao_charge_in_the_clean_stack": 1.05}, {"atom": "O258", "bonds_angstrom": {"Zn50": 1.902, "Zn41": 1.96, "In23": 2.017}, "bond_angles_degrees": [103.7, 105.0, 126.9], "iao_charge": -1.1, "iao_charge_in_the_clean_stack": -1.04}, {"atom": "Ga8", "bonds_angstrom": {"O204": 1.836, "O117": 1.844, "O130": 1.921, "N271": 2.035}, "bond_angles_degrees": [81.4, 89.1, 100.6, 107.0, 108.7, 144.0], "iao_charge": 0.99, "iao_charge_in_the_clean_stack": 1.05}, {"atom": "In31", "bonds_angstrom": {"O112": 2.029, "O70": 2.092, "O130": 2.095, "O206": 2.256, "O106": 2.442}, "iao_charge": 1.25, "iao_charge_in_the_clean_stack": 1.26}, {"atom": "O117", "bonds_angstrom": {"Ga8": 1.844, "Ga25": 2.032, "Ga7": 2.069}, "bond_angles_degrees": [95.5, 116.4, 143.5], "iao_charge": -0.77, "iao_charge_in_the_clean_stack": -0.8}, {"atom": "Zn44", "bonds_angstrom": {"O74": 1.944, "O193": 2.074, "O264": 2.083, "O259": 2.165}, "bond_angles_degrees": [79.7, 89.3, 91.8, 106.9, 154.4, 157.1], "iao_charge": 1.53, "iao_charge_in_the_clean_stack": 1.52}], "new_bonds_angstrom": {"Ga7–O117": 2.07, "Ga8–O130": 1.92, "Ga8–N271": 2.03, "Ga18–N271": 1.94, "Zn44–O259": 2.17, "Zn44–O264": 2.08, "Zn53–N271": 2.32, "O83–N271": 1.3, "O97–Al187": 1.98, "Al147–O233": 1.79, "Al150–O236": 2.02, "Al168–O250": 1.87}, "broken_bonds_angstrom": {"Ga6–O258": 2.84, "Ga8–O83": 2.74, "In31–O117": 3.34, "Zn44–O83": 2.72, "O83–Al168": 3.97, "Al147–O259": 3.05, "Al187–O249": 2.46}, "largest_move_of_a_host_atom_angstrom": {"within 5 Å": 2.39, "beyond": 0.95}, "hirshfeld_spins": {"O83": 0.45, "N271": 0.38}, "hyperfine_couplings_MHz": [{"atom": "O83", "isotope": "O-17", "isotropic": -46.2, "principal_values": [-213.8, 35.5, 39.8]}, {"atom": "Ga8", "isotope": "Ga-69", "isotropic": 89.7, "principal_values": [79.7, 81.3, 108.2]}, {"atom": "Ga18", "isotope": "Ga-69", "isotropic": -82.4, "principal_values": [-87.5, -85.5, -74.4]}, {"atom": "N271", "isotope": "N-14", "isotropic": 20.3, "principal_values": [-2.6, -1.1, 64.7]}], "localised_orbitals": [{"eV": 0.26, "spin": "up", "filling": 1.0, "share_on_the_near_atoms": 0.93, "largest_shares": {"O83": 0.42, "N271": 0.25}}, {"eV": 0.5, "spin": "up", "filling": 1.0, "share_on_the_near_atoms": 0.94, "largest_shares": {"N271": 0.41, "O83": 0.32}}, {"eV": 0.6, "spin": "down", "filling": 1.0, "share_on_the_near_atoms": 0.94, "largest_shares": {"O83": 0.43, "N271": 0.24}}, {"eV": 3.69, "spin": "down", "filling": 0.0, "share_on_the_near_atoms": 0.93, "largest_shares": {"O83": 0.38, "N271": 0.33}}], "included_correction_for_periodic_images_eV": 0.36, "near_atoms_angstrom": {"N271": [0.31, 0.19, 0.4], "O83": [1.06, 0.08, 1.46], "Ga8": [-1.63, -0.08, 0.94], "Zn53": [-0.1, -1.67, -0.92], "Ga18": [0.92, 1.72, -0.64], "O218": [-1.89, -0.72, -1.27], "O78": [-0.66, 2.19, -1.51], "O129": [0.99, -0.96, -2.43], "O74": [0.58, -2.78, 0.45], "O204": [-1.26, 0.74, 2.54], "Ga30": [-1.79, 0.92, -2.25], "O130": [-2.54, 1.59, 0.63], "O246": [1.37, 2.97, 0.61], "O85": [2.35, 1.63, -1.79], "O117": [-2.87, -1.33, 1.47], "O193": [3.28, -1.02, 0.66], "Zn44": [2.09, -2.42, 1.62], "O206": [-3.49, 1.5, -2.08], "In31": [-4.46, 1.17, -0.07], "O259": [1.13, -3.41, 3.28], "Ga7": [-3.3, -3.36, 1.45], "Ga25": [-3.87, -0.94, 3.19], "O70": [-5.0, -0.66, -0.94], "O258": [1.15, 3.37, -3.73], "Ga6": [3.52, 3.07, -2.19], "In23": [0.07, 2.2, -4.97], "O264": [3.94, -2.84, 2.48], "O266": [2.74, 4.54, -1.38], "O106": [-5.14, 0.29, 2.11], "Zn41": [0.51, 4.93, -2.72], "O75": [5.11, 2.15, -1.96], "O112": [-5.09, 2.89, 0.8], "Zn50": [2.54, 4.04, -4.84], "O224": [4.1, 4.09, -3.66]}}, "change of HSE06's formation energy in a cell of twice the area, eV": 0.03, "higher_forms_without_the_electronic_search": {"r²SCAN": [{"eV_higher": 0.48, "net_spin_moment_mu_B": 1, "new_bonds_angstrom": {"Ga7–O117": 2.04, "Ga8–O130": 1.91, "Ga8–O218": 2.23, "Ga18–N271": 1.91, "In31–O75": 2.4, "Zn44–O259": 2.12, "Zn44–O264": 2.07, "Zn47–N271": 2.12, "Zn53–O83": 2.05, "O83–N271": 1.36, "O97–Al187": 1.98, "Al147–O233": 1.79, "Al150–O236": 2.03, "Al168–O250": 1.88}, "broken_bonds_angstrom": {"Ga6–O258": 2.95, "Ga10–O129": 2.9, "In31–O117": 3.38, "Zn44–O83": 2.99, "Zn47–O226": 2.32, "O83–Al168": 3.98, "Al147–O259": 3.11, "Al187–O249": 2.46}}, {"eV_higher": 0.76, "net_spin_moment_mu_B": 1, "new_bonds_angstrom": {"Ga7–O117": 2.04, "Ga8–O130": 1.95, "Ga8–N271": 2.01, "Ga18–O83": 1.88, "In31–O75": 2.49, "Zn44–O259": 2.13, "Zn53–N271": 2.19, "O83–N271": 1.35, "O97–Al187": 1.98, "Al147–O233": 1.79, "Al150–O236": 2.03, "Al168–O250": 1.87}, "broken_bonds_angstrom": {"Ga6–O258": 2.93, "Ga8–O83": 2.74, "Ga10–O129": 2.92, "In31–O117": 3.29, "Zn44–O83": 3.06, "O83–Al168": 4.69, "Al147–O259": 3.17, "Al187–O249": 2.46}}, {"eV_higher": 0.87, "net_spin_moment_mu_B": 1, "new_bonds_angstrom": {"Ga7–O117": 2.13, "Ga8–O130": 1.93, "Ga8–N271": 1.89, "Ga18–O258": 2.12, "Ga18–O266": 2.0, "In31–O75": 2.34, "Zn44–O259": 2.24, "Zn44–O264": 2.1, "Zn47–O83": 2.07, "Zn53–N271": 1.95, "Zn60–O95": 2.21, "O83–N271": 1.34, "O97–Al187": 1.99, "Al147–O233": 1.8, "Al150–O236": 2.03, "Al168–O250": 1.88}, "broken_bonds_angstrom": {"Ga6–O258": 3.14, "Ga8–O83": 2.71, "In31–O117": 3.22, "In38–O266": 2.88, "Zn47–O226": 2.92, "O83–Al168": 3.57, "Al147–O259": 3.12, "Al187–O249": 2.42}}, {"eV_higher": 1.61, "net_spin_moment_mu_B": 1, "new_bonds_angstrom": {"Ga8–N271": 2.21, "Ga18–N271": 1.94, "Zn53–O102": 2.18, "Zn59–O90": 2.28, "Zn60–O81": 2.01, "O129–N271": 1.37}, "broken_bonds_angstrom": {"Ga10–O129": 2.84, "Zn53–O129": 2.66, "Zn60–O129": 2.86}}]}}, {"charge": "+1", "formation_energy_eV": {"HSE06": 2.76, "HISS": 2.45, "r²SCAN": 3.85}, "in_HSE06": {"net_spin_moment_mu_B": 0, "atoms": [{"atom": "N271", "bonds_angstrom": {"O83": 1.456, "Ga8": 1.894, "Ga18": 1.913, "Zn53": 2.016}, "bond_angles_degrees": [98.7, 101.2, 109.8, 113.8, 114.4, 117.8], "iao_charge": -0.65}, {"atom": "Ga8", "bonds_angstrom": {"O204": 1.795, "O117": 1.83, "N271": 1.894, "O130": 1.936}, "bond_angles_degrees": [83.7, 91.4, 100.9, 105.1, 116.6, 143.6], "iao_charge": 1.0, "iao_charge_in_the_clean_stack": 1.05}, {"atom": "O83", "bonds_angstrom": {"N271": 1.456, "Zn47": 2.064, "Zn44": 2.223}, "bond_angles_degrees": [107.4, 109.9, 137.8], "iao_charge": -0.73, "iao_charge_in_the_clean_stack": -0.96}, {"atom": "Zn47", "bonds_angstrom": {"O246": 1.934, "O240": 2.007, "O216": 2.052, "O83": 2.064}, "bond_angles_degrees": [99.6, 99.9, 102.2, 105.5, 106.4, 139.6], "iao_charge": 1.55, "iao_charge_in_the_clean_stack": 1.55}, {"atom": "O226", "bonds_angstrom": {"Al192": 1.746, "Al153": 1.831, "Al180": 1.894}, "bond_angles_degrees": [99.7, 102.9, 134.1], "iao_charge": -0.92, "iao_charge_in_the_clean_stack": -0.97}, {"atom": "Al168", "bonds_angstrom": {"O259": 1.71, "O61": 1.722, "O133": 1.805, "O250": 1.858}, "bond_angles_degrees": [83.7, 91.8, 106.3, 109.1, 122.3, 126.8], "iao_charge": 1.35, "iao_charge_in_the_clean_stack": 1.32}, {"atom": "Al146", "bonds_angstrom": {"O225": 1.793, "O113": 1.829, "O115": 1.835, "O133": 1.841}, "bond_angles_degrees": [80.6, 93.4, 100.3, 106.1, 111.5, 158.8], "iao_charge": 1.38, "iao_charge_in_the_clean_stack": 1.35}, {"atom": "O213", "bonds_angstrom": {"Al167": 1.782, "Al186": 1.873, "Al189": 1.897}, "bond_angles_degrees": [93.2, 110.4, 118.2], "iao_charge": -0.88, "iao_charge_in_the_clean_stack": -0.85}], "new_bonds_angstrom": {"Ga8–O130": 1.94, "Ga8–N271": 1.89, "Ga18–N271": 1.91, "Zn44–O264": 2.22, "Zn47–O83": 2.06, "Zn53–N271": 2.02, "O83–N271": 1.46, "O97–Al187": 1.96, "Al147–O233": 1.8, "Al150–O236": 2.03, "Al168–O250": 1.86}, "broken_bonds_angstrom": {"Ga8–O83": 2.6, "Zn47–O226": 2.62, "O83–Al168": 3.81, "Al146–O213": 2.55, "Al147–O259": 3.07, "Al187–O249": 2.51}, "largest_move_of_a_host_atom_angstrom": {"within 5 Å": 2.21, "beyond": 0.92}, "localised_orbitals": [{"eV": 0.43, "spin": "both", "filling": 1.0, "share_on_the_near_atoms": 0.9, "largest_shares": {"O83": 0.4, "N271": 0.21}}, {"eV": 0.98, "spin": "both", "filling": 1.0, "share_on_the_near_atoms": 0.94, "largest_shares": {"O83": 0.4, "N271": 0.26}}], "included_correction_for_periodic_images_eV": 0.07, "near_atoms_angstrom": {"N271": [0.29, 0.01, 0.31], "Ga8": [-1.45, 0.15, 1.05], "Zn53": [0.0, -1.62, -0.84], "O83": [1.09, -0.15, 1.52], "Ga18": [0.86, 1.56, -0.64], "O218": [-1.88, -0.86, -1.66], "O78": [-0.68, 2.15, -1.54], "O129": [0.95, -1.08, -2.53], "O204": [-1.09, 0.97, 2.61], "O74": [0.66, -2.91, 0.37], "O130": [-2.42, 1.78, 0.66], "Ga30": [-1.91, 0.97, -2.25], "O246": [1.25, 2.83, 0.62], "Zn47": [1.56, 1.75, 2.2], "O85": [2.26, 1.5, -1.82], "Zn44": [1.98, -2.18, 1.58], "O117": [-3.01, -0.76, 1.33], "O193": [3.36, -1.01, 0.6], "O240": [0.93, 1.59, 4.09], "O61": [-0.08, -0.85, 4.53], "O216": [3.61, 1.81, 2.27], "O259": [1.04, -3.42, 3.28], "Al168": [-0.09, -2.55, 4.23], "O225": [-3.64, -2.76, 2.95], "Al153": [0.25, 3.34, 4.37], "O226": [1.82, 3.92, 3.64], "O133": [-1.7, -3.23, 4.68], "Al180": [1.43, -5.24, 3.44], "O250": [0.51, -2.66, 5.98], "Al192": [3.48, 3.93, 4.18], "Al146": [-3.4, -3.85, 4.35], "O113": [-3.02, 5.44, 3.81], "Al186": [-1.31, -3.24, 6.44], "O115": [-5.03, -4.63, 4.67], "O213": [-3.07, -3.7, 6.87], "Al167": [-3.78, -2.48, 7.96], "Al189": [-2.57, -5.38, 7.61]}}, "higher_forms_without_the_electronic_search": {"r²SCAN": [{"eV_higher": 0.73, "net_spin_moment_mu_B": 0, "new_bonds_angstrom": {"Ga8–N271": 2.11, "Ga18–N271": 1.95, "Ga29–O261": 2.26, "Ga30–N271": 2.07, "O129–N271": 1.53}, "broken_bonds_angstrom": {"Ga10–O129": 2.94, "Zn60–O129": 2.95}}, {"eV_higher": 1.24, "net_spin_moment_mu_B": 0, "new_bonds_angstrom": {"Ga3–O103": 2.28, "Ga8–N271": 1.9, "Ga18–N271": 1.89, "Zn44–O259": 2.1, "Zn44–O264": 2.29, "Zn53–N271": 1.92, "O97–Al187": 1.96, "Al147–O233": 1.84, "Al150–O236": 2.06}, "broken_bonds_angstrom": {"Zn53–O218": 2.33, "Al147–O259": 2.83, "Al187–O249": 2.51}}]}}, {"charge": "0", "formation_energy_eV": {"HSE06": 4.65, "HISS": 4.71, "r²SCAN": 4.62}, "in_HSE06": {"net_spin_moment_mu_B": 1, "atoms": [{"atom": "N271", "bonds_angstrom": {"Ga18": 1.89, "Ga8": 1.902, "Zn53": 2.001}, "bond_angles_degrees": [99.9, 127.1, 130.6], "iao_charge": -0.78}, {"atom": "O82", "bonds_angstrom": {"Al172": 1.875, "Al153": 1.905, "Al176": 2.139, "Al171": 2.151}, "bond_angles_degrees": [87.4, 89.8, 92.7, 96.5, 96.8, 173.4], "iao_charge": -0.87, "iao_charge_in_the_clean_stack": -0.87}, {"atom": "Al149", "bonds_angstrom": {"O105": 1.741, "O204": 1.755, "O134": 1.762, "O130": 1.781}, "bond_angles_degrees": [92.3, 95.3, 114.9, 115.8, 116.0, 117.8], "iao_charge": 1.3, "iao_charge_in_the_clean_stack": 1.29}], "new_bonds_angstrom": {"Ga8–N271": 1.9, "Ga18–N271": 1.89, "Zn53–N271": 2.0, "O82–Al176": 2.14}, "broken_bonds_angstrom": {"O82–Al149": 2.59}, "largest_move_of_a_host_atom_angstrom": {"within 5 Å": 0.45, "beyond": 0.25}, "hirshfeld_spins": {"N271": 0.78}, "hyperfine_couplings_MHz": [{"atom": "Ga18", "isotope": "Ga-69", "isotropic": -141.3, "principal_values": [-145.2, -144.5, -134.2]}, {"atom": "Ga8", "isotope": "Ga-69", "isotropic": -119.5, "principal_values": [-123.3, -121.3, -113.8]}, {"atom": "N271", "isotope": "N-14", "isotropic": 31.1, "principal_values": [-9.3, -8.9, 111.5]}, {"atom": "Zn53", "isotope": "Zn-67", "isotropic": -24.8, "principal_values": [-27.2, -24.0, -23.3]}], "localised_orbitals": [{"eV": 0.14, "spin": "down", "filling": 1.0, "share_on_the_near_atoms": 0.59, "largest_shares": {"N271": 0.25, "Zn53": 0.08, "O74": 0.07, "O224": 0.06}}, {"eV": 2.94, "spin": "down", "filling": 0.0, "share_on_the_near_atoms": 0.93, "largest_shares": {"N271": 0.66}}], "included_correction_for_periodic_images_eV": 0.0, "near_atoms_angstrom": {"N271": [0.0, 0.0, 0.0], "Ga18": [0.78, 1.6, -0.63], "Ga8": [-1.2, -0.31, 1.45], "Zn53": [-0.24, -1.71, -1.01], "O83": [-0.24, -1.75, 2.13], "O78": [-0.72, 2.18, -1.61], "Zn44": [1.56, -2.0, 1.32], "O218": [-2.05, -0.94, -1.78], "O129": [0.86, -1.09, -2.61], "O130": [-2.4, 1.77, 0.54], "O204": [-1.05, 1.04, 2.66], "Ga30": [-1.95, 0.94, -2.22], "O193": [2.96, -0.82, 0.65], "O74": [0.73, -3.06, -0.04], "O246": [1.27, 2.89, 0.6], "O85": [2.17, 1.52, -1.82], "O117": [-3.0, -0.71, 1.44], "Al149": [-2.28, 2.23, 2.26], "Al172": [-0.86, 0.72, 4.43], "O105": [-1.69, 3.82, 1.86], "O134": [-3.78, 2.21, 3.17], "O82": [-1.45, 2.48, 4.69], "Al153": [0.24, 3.32, 4.46], "Al171": [-3.46, 1.76, 4.97], "Al176": [-1.08, 2.54, 6.8]}}, "change of HSE06's formation energy in a cell of twice the area, eV": -0.04, "higher_forms_without_the_electronic_search": {"r²SCAN": [{"eV_higher": 0.21, "net_spin_moment_mu_B": 1, "new_bonds_angstrom": {"Ga8–N271": 1.93, "Ga18–N271": 1.93, "Ga29–O261": 2.27, "Ga30–N271": 2.14, "Zn53–N271": 2.16}}, {"eV_higher": 0.59, "net_spin_moment_mu_B": 1, "new_bonds_angstrom": {"Ga8–N271": 1.87, "Ga18–N271": 1.84, "Zn44–N271": 2.0, "Zn53–N271": 2.0}}]}}, {"charge": "−1", "formation_energy_eV": {"HSE06": 6.37, "HISS": 7.07, "r²SCAN": 5.48}, "in_HSE06": {"net_spin_moment_mu_B": 0, "atoms": [{"atom": "N271", "bonds_angstrom": {"Ga18": 1.84, "Ga8": 1.868, "Zn53": 1.992, "Zn44": 2.052}, "bond_angles_degrees": [80.9, 91.9, 98.2, 121.7, 126.0, 126.4], "iao_charge": -1.25}, {"atom": "O82", "bonds_angstrom": {"Al172": 1.885, "Al153": 1.909, "Al176": 2.076, "Al171": 2.137}, "bond_angles_degrees": [88.5, 89.7, 93.9, 97.0, 98.4, 172.5], "iao_charge": -0.87, "iao_charge_in_the_clean_stack": -0.87}, {"atom": "Al149", "bonds_angstrom": {"O105": 1.74, "O204": 1.749, "O134": 1.764, "O130": 1.77}, "bond_angles_degrees": [92.3, 97.2, 114.6, 115.3, 116.3, 117.5], "iao_charge": 1.3, "iao_charge_in_the_clean_stack": 1.29}], "new_bonds_angstrom": {"Ga8–N271": 1.87, "Ga18–N271": 1.84, "Zn44–N271": 2.05, "Zn53–N271": 1.99, "O82–Al176": 2.08}, "broken_bonds_angstrom": {"O82–Al149": 2.66}, "largest_move_of_a_host_atom_angstrom": {"within 5 Å": 0.2, "beyond": 0.29}, "localised_orbitals": [{"eV": 0.74, "spin": "both", "filling": 1.0, "share_on_the_near_atoms": 0.87, "largest_shares": {"N271": 0.4, "O74": 0.12, "Zn53": 0.08}}, {"eV": 0.97, "spin": "both", "filling": 1.0, "share_on_the_near_atoms": 0.93, "largest_shares": {"N271": 0.53}}], "included_correction_for_periodic_images_eV": 0.12, "near_atoms_angstrom": {"N271": [0.16, -0.07, 0.11], "Ga18": [0.75, 1.52, -0.59], "Ga8": [-1.19, -0.28, 1.4], "Zn53": [-0.32, -1.62, -1.05], "Zn44": [1.32, -1.52, 1.0], "O83": [-0.38, -1.82, 2.1], "O78": [-0.71, 2.2, -1.63], "O218": [-2.09, -0.95, -1.84], "O129": [0.86, -1.06, -2.63], "O130": [-2.4, 1.81, 0.51], "O204": [-1.07, 1.05, 2.66], "Ga30": [-1.93, 0.95, -2.2], "O74": [0.73, -3.01, -0.17], "O246": [1.25, 2.9, 0.59], "O85": [2.15, 1.56, -1.82], "O193": [3.1, -0.81, 0.63], "O117": [-3.01, -0.66, 1.43], "Al149": [-2.27, 2.24, 2.22], "Al172": [-0.86, 0.7, 4.42], "O105": [-1.65, 3.82, 1.85], "O134": [-3.76, 2.25, 3.18], "O82": [-1.43, 2.47, 4.74], "Al153": [0.26, 3.31, 4.46], "Al171": [-3.43, 1.77, 4.97], "Al176": [-1.07, 2.54, 6.78]}}, "change of HSE06's formation energy in a cell of twice the area, eV": 0.0, "higher_forms_without_the_electronic_search": {"HSE06": [{"eV_higher": 0.15, "net_spin_moment_mu_B": 0, "new_bonds_angstrom": {"Ga3–O103": 2.21, "Ga8–N271": 1.89, "Ga18–N271": 1.9, "Ga29–O261": 2.23, "Ga30–N271": 2.06, "Zn53–N271": 1.99}, "broken_bonds_angstrom": {"Ga6–O258": 2.58, "O82–Al149": 2.51}}], "r²SCAN": [{"eV_higher": 0.13, "net_spin_moment_mu_B": 0, "new_bonds_angstrom": {"Ga3–O103": 2.21, "Ga8–N271": 1.88, "Ga18–N271": 1.9, "Ga29–O261": 2.19, "Ga30–N271": 2.06, "Zn53–N271": 1.98}}]}}], "agreement_of_the_functionals": {"formation_energies_of_one_sign": "3 of 7"}, "run_times": ["r²SCAN relaxation in our DFT code, 50 runs (270 atoms): 85 to 1,222 s each on 16 vCPUs (AMD EPYC, Intel Xeon).", "search of the defect's forms with the learned potential PET-MAD, 2 runs (270 atoms): 281 to 388 s each on 16 vCPUs (AMD EPYC, Intel Xeon).", "r²SCAN single point with a search for lower states in our DFT code, 9 runs (270 atoms): 137 to 854 s each on 16 vCPUs (AMD EPYC).", "r²SCAN rough single points on the proposed forms in our DFT code, 4 runs (270 atoms): 54 to 141 s each on 16 vCPUs (AMD EPYC).", "relaxations with a learned potential, and not DFT, 11 runs (270 atoms): 5 to 22 s each on one shared H100.", "r²SCAN relaxation in our DFT code, 4 runs (270 atoms): 15 to 24 s each on one H100.", "r²SCAN single point with a search for lower states in our DFT code, 2 runs (270 atoms): 12 to 14 s each on one H100.", "HSE06 relaxation in our DFT code, 9 runs (270 to 540 atoms): 21 to 74 s each on one H200.", "HSE06 single point with a search for lower states in our DFT code (270 atoms): 588 s on 32 vCPUs (AMD EPYC).", "HSE06 relaxation in our DFT code, 11 runs (270 to 540 atoms): 17 to 112 s each on one H100.", "HSE06 single point with a search for lower states in our DFT code, 10 runs (270 atoms): 38 to 177 s each on one H100.", "HSE06 single point with a search for lower states in our DFT code, 4 runs (270 atoms): 43 to 95 s each on one H200.", "HISS single point with a search for lower states in our DFT code, 5 runs (270 atoms): 51 to 133 s each on one H100.", "HISS single point with a search for lower states in our DFT code (270 atoms): 559 s on 32 vCPUs (AMD EPYC).", "HISS single point with a search for lower states in our DFT code, 2 runs (270 atoms): 49 to 74 s each on one H200.", "TASK single point with a search for lower states in our DFT code, 2 runs (270 atoms): 13 to 15 s each on one H100.", "TASK single point with a search for lower states in our DFT code, 6 runs (270 atoms): 145 to 755 s each on 16 vCPUs (AMD EPYC, Intel Xeon)."]}